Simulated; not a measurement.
{"formula": "Nb3Te2", "space_group": "P2_1/m", "property": "electric field gradients and quadrupole couplings", "method": {"name": "r²SCAN", "program": "dft", "known_error": "In our tests on 74 crystals, 83 quadrupole couplings of various elements lay typically 10% from the measured ones, and within 25% four times in five, though small ones can be far off."}, "notes": ["The gradients are for atoms at rest. Vzz is the tensor's principal value of largest size. A coupling is the size of eQVzz/h, for the isotope's tabulated quadrupole moment Q (Stone, IAEA, INDC(NDS)-0833, 2021). A site's number counts its element's sites in the structure's order.", "Spin–orbit coupling is left out, which can move the gradients at and beside Te. In our tests it moved some heavy elements' by next to nothing, and Bi's in Bi₂Se₃ by over half."], "caution": "Some of these results are doubtful; see the notes after them.", "values": {"sites": {"Nb1": {"Vzz_1e21_V_per_m2": 8.73, "asymmetry": 0.33, "Vzz_axis": "along a", "isotope": "93Nb", "quadrupole_coupling_size_MHz": 67.5, "highest_NQR_line_MHz": 11.2}, "Nb2": {"Vzz_1e21_V_per_m2": 3.51, "asymmetry": 0.7, "Vzz_axis": "at 43° to its shortest bond (to Nb)", "isotope": "93Nb", "quadrupole_coupling_size_MHz": 27.2, "highest_NQR_line_MHz": 4.34}, "Nb3": {"Vzz_1e21_V_per_m2": -7.75, "asymmetry": 0.01, "Vzz_axis": "at 14° to its shortest bond (to Te)", "isotope": "93Nb", "quadrupole_coupling_size_MHz": 59.9, "highest_NQR_line_MHz": 9.99}, "Te1": {"Vzz_1e21_V_per_m2": -7.03, "asymmetry": 0.71}, "Te2": {"Vzz_1e21_V_per_m2": 7.37, "asymmetry": 0.01}}}, "structure": {"cell": {"a": 7.178, "b": 3.621, "c": 8.726, "beta": 95.02}, "sites": [["Nb", "2e", 0.0149, 0.25, 0.3756], ["Nb", "2e", 0.0194, 0.25, 0.8761], ["Nb", "2e", 0.6742, 0.25, 0.0997], ["Te", "2e", 0.293, 0.25, 0.6328], ["Te", "2e", 0.2945, 0.25, 0.1565]], "relaxed_in": "r²SCAN", "starting_structure": "a calculated one from the Open Quantum Materials Database"}, "ground_state": {"method": "r²SCAN", "program": "dft", "energy_above_hull_meV_per_atom": 80, "magnetic_order": "none"}, "notes_on_the_results": {"notes": ["By Löwdin's projections, Nb1's d orbitals hold 4.44 electrons, and dxy + dx²−y² − (dxz + dyz)/2 − dz² is +0.25, with z along the axis of Vzz; Nb2's d orbitals hold 4.44 electrons, and dxy + dx²−y² − (dxz + dyz)/2 − dz² is +0.11, with z along the axis of Vzz; Nb3's d orbitals hold 4.52 electrons, and dxy + dx²−y² − (dxz + dyz)/2 − dz² is −0.16, with z along the axis of Vzz. These counts move charge from anions to cations, so they compare only between sites with like neighbours, and to about 0.03 electron. A positive imbalance makes Vzz more positive, but uneven p orbitals, which aren't counted, often outweigh it.", "At Te1 and Te2, a coarser mesh of k-points may change the gradient by up to a quarter, or by 0.04 × 10²¹ V/m² where it is small.", "The remaining notes are on the crystal's structure and ground state.", "Another structure of this formula, one from OQMD in space group I4/mmm, lies 77 meV per atom below the crystal."]}, "run_times": {"this_property": ["r²SCAN single point with electric field gradients, 2 runs (10 atoms): 18 s (810 k-points) and 36 s (1,792 k-points) on 16 vCPUs (AMD EPYC).", "r²SCAN single point (10 atoms, 378 k-points): 16 s on 16 vCPUs (AMD EPYC).", "Together these used 19 vCPU-minutes."]}}